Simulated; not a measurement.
{"formula": "Sn3O4", "space_group": "P2_1/c", "property": "band gap", "method": {"name": "HSE06, without phonons or spin–orbit coupling, but for the values that name the coupling", "program": "dft", "known_error": "In our tests on 31 oxides and halides of Zn, Cd, Ga, In, Ge, Sn or Sb, HSE06's gap was nearly always narrower than the measured one, by 0.55 eV on average."}, "notes": ["HSE06's band edges were sought on its k-mesh, at points where the ground state's bands lie at or near their edges, and where its own levels pointed to a narrower gap. So a place that symmetry doesn't fix is usually taken from those bands, and is only rough.", "The change that spin–orbit coupling makes to the gap is from HSE06 made self-consistent with it.", "Coordinates of k are in the reciprocal axes of the conventional cell."], "structure": {"cell": {"a": 8.142, "b": 4.843, "c": 5.751, "beta": 94.85}, "sites": [["Sn", "2a", 0, 0, 0], ["Sn", "4e", 0.3263, 0.0018, 0.7091], ["O", "4e", 0.0966, 0.1976, 0.7246], ["O", "4e", 0.2313, 0.6803, 0.5027]], "relaxed_in": "r²SCAN+rVV10", "starting_structure": "a calculated one from the Materials Cloud three-dimensional crystals database, as copied in the data set Massive Atomic Diversity"}, "values": {"band_gap_eV": 2.49, "gap_type": "indirect", "valence_top_at": "near k = (0.02, 0, −0.34)", "conduction_bottom_at": "near k = (0.5, 0.11, 0)", "least_direct_gap_eV": 2.76, "least_direct_gap_at": "zone-boundary point k = (0.5, 0, 0)", "band_gap_with_spin_orbit_eV": 2.48, "least_direct_gap_with_spin_orbit_eV": 2.75}, "measured": ["Measured on Sn3O4 (P21/c): band gap 2.46 eV (powder, nanostructure, UV-vis diffuse reflectance).", "Measured on Sn3O4 (P21/c): band gap 2.61 eV (nanostructure, diffuse reflectance)."], "ground_state": {"method": "r²SCAN+rVV10", "program": "dft", "energy_above_hull_meV_per_atom": 25, "band_gap_eV": 2.08, "band_gap_with_spin_orbit_eV": 2.07, "magnetic_order": "none"}, "run_times": {"this_property": ["HSE06 single point with band energies, 2 runs (14 atoms): 20 s (18 k-points, bands at 2 k-points) and 1.9 min (48 k-points, bands at 5 k-points) on 16 vCPUs.", "HSE06+SOC single point with band energies (14 atoms, 18 k-points, bands at 2 k-points): 4.2 min on 16 vCPUs (Intel Xeon).", "Together these used 1.7 vCPU-hours."]}}